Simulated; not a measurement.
{"formula": "Zn2CrF6", "space_group": "P2_1/c", "property": "band gap", "method": {"name": "HSE06, without phonons or spin–orbit coupling", "program": "dft", "known_error": "In our tests on 44 magnetic insulators of 3d metals, HSE06 missed the measured gap, mostly an edge of absorption, by 0.7 eV on average, and was usually too wide."}, "notes": ["The least direct gap is taken within one spin.", "Excitations within a partly filled d shell can absorb light far below this gap.", "Coordinates of k are in the reciprocal axes of the conventional cell.", "The remaining notes are on the crystal's structure and ground state.", "r²SCAN+U can choose the wrong magnetic order, or give one to a crystal that really has none."], "caution": "The crystal's structure or ground state is in some doubt; see the notes after the results.", "values": {"band_gap_eV": 2.56, "gap_type": "indirect, but nearly direct", "valence_top_at": "zone-boundary point k = (0.5, 0, 0)", "conduction_bottom_at": "Γ", "least_direct_gap_eV": 2.59, "least_direct_gap_at": "Γ", "sizes_of_the_largest_moments_within_atomic_spheres_μB": {"Cr": 3.14}}, "structure": {"cell": {"a": 5.359, "b": 4.705, "c": 10.171, "beta": 118.19}, "sites": [["Zn", "4e", 0.3223, 0.0329, 0.8145], ["Cr", "2a", 0, 0, 0], ["F", "4e", 0.0043, 0.2079, 0.1752], ["F", "4e", 0.3337, 0.1901, 0.0047], ["F", "4e", 0.3623, 0.7227, 0.1754]], "relaxed_in": "r²SCAN+U (U = 1 eV on Cr)", "starting_structure": "a calculated one from the Alexandria database"}, "ground_state": {"method": "r²SCAN+U", "program": "dft", "energy_above_hull_meV_per_atom": 80, "band_gap_eV": 1.12, "magnetic_order": "ferromagnetic", "kind_of_order_is_decided_in_this_method": false}, "notes_on_the_results": {"notes": ["Both edges belong to the majority spin.", "The remaining notes are on the crystal's structure and ground state.", "The magnetic order is undecided, since the lowest states are too close to rank with confidence.", "The gap depends on the order: in r²SCAN+U and on the same k-points, another state, with opposed spins and no net moment, has a gap that is 0.06 eV wider."]}, "run_times": {"this_property": ["HSE06 single point with band energies (18 atoms, 32 k-points, bands at 4 k-points, spin-polarised): 34 s on 16 vCPUs (AMD EPYC)."]}}